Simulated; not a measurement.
{"formula": "Sc3MnRu4", "space_group": "P4/mmm", "property": "orbital make-up of the electronic states", "method": {"name": "r²SCAN, with Löwdin's projections of the states", "program": "our DFT code", "known_error": "In our tests on 61 crystals, our DFT code and VASP agreed within 0.05 eV on a centre and 1 point on a share nine times in ten, but another choice of orbitals often changes a share by 10 to 60% of itself, and typically moves a centre by 0.1 eV, or by 0.3 for an early metal's d and 0.7 for a metal's p."}, "notes": ["Our DFT code projects the states on free atoms' orbitals, made orthogonal by Löwdin's method, and our own script averages over energy, so counts and shares are approximate.", "A shell's centre is the mean energy of the middle 80% of its filled states, over all its element's atoms, and its marks are the means around their 10% and 90% points. Its count includes its share of the bonds, so a formally empty shell has one too.", "Energies are from the Fermi level, and states are counted down to −12 eV, or −17 for Sc 3d. A shell may have gaps between its marks, so its centre is a mean and needn't be a level. Weight in a distant band can pull a mark far out, and the centre too.", "Densities of states are of both spins, and are converged to about 5%, except beside narrow peaks and in dips. Those at the Fermi level are averaged over about 0.1 eV, so beside a steep edge they take in its tail.", "The rest of the states lies in shells that aren't named, such as most elements' outer s, or in no orbital, as between the atoms. Most metals' empty p shells aren't projected on, so their neighbours' counts and shares take in part of that weight.", "The d shell of Sc is wide enough to take in part of the neighbours' states, so its weight in the filled states and at the Fermi level can be too high.", "The remaining notes are on the crystal's structure and ground state.", "r²SCAN can give a metal moments that are too large, or that the real one lacks, and can choose the wrong order."], "values": {"filled_shells": {"Sc 3d": {"electrons_per_atom": 1.8, "centre_eV": -1.95, "lower_mark_eV": -3.5, "upper_mark_eV": -0.5}, "Mn 3d": {"electrons_per_atom": 5.5, "centre_eV": -2.89, "lower_mark_eV": -4.3, "upper_mark_eV": -1.1}, "Ru 4d": {"electrons_per_atom": 7.5, "centre_eV": -1.98, "lower_mark_eV": -3.6, "upper_mark_eV": -0.6}}, "states_at_the_fermi_level_per_eV_per_atom": 0.59, "mean_states_per_eV_per_atom_in_ranges_from_the_fermi_level": {"−1.5 to 0 eV": 1.27, "−0.3 to 0 eV": 0.68, "0 to 0.3 eV": 0.72, "0 to 1.5 eV": 0.44}, "shares_at_the_fermi_level_percent": {"Ru 4d": 49, "Sc 3d": 22, "Mn 3d": 8, "the rest": 21}, "states_at_the_fermi_level_per_eV_per_atom_of_its_element": {"Sc 3d": 0.34, "Mn 3d": 0.36, "Ru 4d": 0.58}}, "structure": {"cell": {"a": 3.15, "c": 12.536}, "sites": [["Sc", "1a", 0, 0, 0], ["Sc", "2g", 0, 0, 0.2545], ["Mn", "1b", 0, 0, 0.5], ["Ru", "2h", 0.5, 0.5, 0.1291], ["Ru", "2h", 0.5, 0.5, 0.3889]], "relaxed_in": "r²SCAN", "starting_structure": "a calculated one from the Alexandria database"}, "ground_state": {"method": "r²SCAN", "program": "our DFT code", "energy_above_hull_meV_per_atom": 28, "magnetic_order": "antiferromagnetic"}, "notes_on_the_results": {"notes": ["Within 1.5 eV of the Fermi level the density of states, per eV and atom and averaged over about 0.1 eV, is highest (1.81) at the lower end of that range. Within 1.5 eV of the Fermi level it is lowest (0.18) at +1.15 eV."]}, "run_times": {"this_property": ["Our DFT code, r²SCAN single point with density of states (16 atoms, 198 k-points, 1,386-point k-mesh for the density of states, spin-polarised): 67 s on 16 vCPUs (AMD EPYC)."]}}